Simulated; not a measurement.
{"formula": "Zr3InN", "space_group": "P-1", "property": "plasma frequency and Fermi velocity", "method": {"name": "r²SCAN", "program": "The DFT code and BoltzTraP2 26.3.1", "known_error": "In our tests on 28 metals, its plasma frequencies missed the measured ones by 13% in the median and were mostly too high, most of all in the magnets Fe and FeSn, at 1.7 and 2.6 times the measured."}, "notes": ["BoltzTraP2 interpolated the bands from 4706 irreducible k-points. The sums over the Fermi surface are at 300 K, without spin–orbit coupling. The plasma frequency is Drude's, unscreened. All electrons are taken to have one mean free path λ, which isn't calculated. Correlations that make electrons heavier are left out.", "These are the figures of the magnetic order that is given, and can change much with that order.", "The remaining notes are on the crystal's structure and ground state.", "r²SCAN can give a metal moments that are too large, or that the real one lacks, and can choose the wrong order."], "caution": "The crystal's structure or ground state is in some doubt; see the notes after the results.", "values": {"plasma_frequency_eV": 2.26, "rms_fermi_velocity_1e5_m_per_s": 2.89, "resistivity_times_mean_free_path_1e-16_ohm_m2": 30.6, "lowest_plasma_frequency_eV": 1.97, "highest_plasma_frequency_eV": 2.59, "resistivity_times_mean_free_path_along_best_axis_1e-16_ohm_m2": 25.1, "resistivity_times_mean_free_path_along_worst_axis_1e-16_ohm_m2": 38.2, "spin_polarisation_of_current_percent": 0}, "structure": {"cell": {"a": 3.246, "b": 7.362, "c": 7.973, "alpha": 84.99, "beta": 90.31, "gamma": 79.09}, "sites": [["Zr", "1a", 0, 0, 0], ["Zr", "1h", 0.5, 0.5, 0.5], ["Zr", "2i", 0.1259, 0.2765, 0.2508], ["Zr", "2i", 0.201, 0.113, 0.6259], ["In", "2i", 0.4865, 0.3574, 0.8789], ["N", "2i", 0.3317, 0.813, 0.5626]], "relaxed_in": "r²SCAN", "starting_structure": "a calculated one from the Alexandria database"}, "ground_state": {"method": "r²SCAN", "program": "dft", "energy_above_hull_meV_per_atom": 103, "magnetic_order": "ferromagnetic", "kind_of_order_is_decided_in_this_method": false}, "notes_on_the_results": {"notes": ["The plasma frequency is 2.59 eV at 7° from the normal to the bc plane, 2.17 at 5° from b and 1.97 at 4° from the normal to the ab plane, with a root mean square of 2.26.", "The resistivity times λ is 25.1 × 10⁻¹⁶ Ω m² at 6° from a, 31.2 at 6° from the normal to the ac plane and 38.2 at 4° from c, with a harmonic mean of 30.6.", "The mean plasma frequency is 1.60 eV for the majority spin and 1.60 eV for the minority spin, which add in squares. In these sums the two spins have 0.20 and 0.24 states per eV and atom, with root-mean-square velocities of 3.04 and 2.77 × 10⁵ m/s. With one relaxation time, the current's spin polarisation is 0%.", "The remaining notes are on the crystal's structure and ground state.", "The crystal lies 103 meV per atom above another structure of this formula, one built by analogy with a form of Zr₃AlN, in space group Cmcm.", "The magnetic order is undecided, since the lowest states are too close to rank with confidence."]}, "run_times": {"this_property": ["r²SCAN single point with band energies, 12 runs (10 atoms, 540 k-points, spin-polarised): from 44 s to 2.5 min (both of those: bands at 941 k-points) on 16 vCPUs, summing to 16 min.", "BoltzTraP2, band interpolation and Boltzmann transport, 3 runs (10 atoms): from 4 s (10 bands, 211 irreducible k-points) to 19 s (11 bands, 1,651 irreducible k-points) on 4 vCPUs (AMD EPYC), summing to 28 s.", "BoltzTraP2, band interpolation and Boltzmann transport (10 atoms, 11 bands, 4,706 irreducible k-points): 82 s on 32 vCPUs (AMD EPYC).", "Together these used 5.0 vCPU-hours."]}}